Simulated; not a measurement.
{"material": "amorphous SiO₂/largely crystalline HfO₂ with an oxide layer of 75% Ti and 25% V", "family": "dipole layers between amorphous silica and largely crystalline hafnia", "design": {"dopant": "V", "codopant": "Ti", "share": 75}, "added_cations_1e14_per_cm2": {"Ti": 5.44, "V": 1.81}, "method": "Learned potentials made this structure. NEP89 quenched the two films, and PET-MAD relaxed them, and then, with every mass set to 25 u, melted the middle of the stack at 5000 K, held it at 3200 K for 4.5 ps, cooled it to 1400 K in 9 ps and then to 100 K, and relaxed it. r²SCAN at 500 eV (PAW, Γ point, dipole correction) then relaxed it for up to 12 steps, towards 0.12 eV/Å. Atoms tagged 0 stayed where the potentials put them, and those tagged 2 moved as one body. The undoped stacks' and crystalline oxides' values were calculated beforehand in the DFT code, with the same PAW files. A threshold shift is the vacuum step of a blank, which is the same stack with a layer of HfO₂, less this stack's.", "check_against_measurements": "This method missed its check: for six elements, differences between mean shifts were 0.32 V off, where 0.25 was allowed and predicting no change gives 0.44. That supports a large change's direction, and not its size. The other quantities are unchecked. Measured with Ti alone, in other stacks: about +0.25 V for 1 nm of its oxide (Maeng et al., Applied Physics Letters 96, 082905, 2010). No measured shift was compared for V.", "limits": "There is no silicon channel, gate metal or fixed charge, and the layer was put at the interface by hand. The potentials have no explicit long-range electrostatics. PET-MAD's energies favour large dipoles more than r²SCAN's do, so it probably exaggerates differences between layers. The slab's free faces can set its gap. The melt's height is fixed by an assumed volume for each oxide, which the added thickness mostly repeats.", "note": "This is one small glass. Its step scatters from glass to glass by 0.6 to 1.2 V, depending on the layer, so only the mean of many is a prediction. A state's shares are as the DFT code divides it among the atoms, and another division would give other shares.", "zero_of_the_shifts": "The blank only adds HfO₂ to HfO₂, which should shift nothing, yet its vacuum step lies 0.26 ± 0.05 V from that of the stack with no layer, for an unknown cause. So the zero of these shifts is unsure by about that much, and those from the blank were mostly more negative than the measured ones. This layer's mean shift is negative from the blank and positive from the stack with no layer, so the calculation doesn't show which way it moves a threshold.", "threshold_shift_of_all_cells_V": {"mean": -0.18, "standard_error": 0.066, "cells": 126, "mean_from_the_stack_with_no_layer": 0.095}, "r2SCAN": {"vacuum_step_hafnia_less_silica_eV": -1.3, "slab_gap_eV": 2.327, "highest_filled_state_shares": {"O": 0.94, "Si": 0.0, "Hf": 0.03, "Ti": 0.03, "V": 0.0}, "lowest_empty_state_shares": {"O": 0.27, "Si": 0.01, "Hf": 0.02, "Ti": 0.0, "V": 0.69}, "threshold_shift_V": -0.34, "largest_force_left_eV_per_angstrom": 0.095, "dopants": {"Ti": {"effective_coordination_number": 4.39, "oxygen_bond_angstrom": 1.88, "share_of_its_oxygens_on_Si": 0.12, "share_of_its_oxygens_on_Hf": 0.71}, "V": {"effective_coordination_number": 3.92, "oxygen_bond_angstrom": 1.708, "share_of_its_oxygens_on_Si": 0.25, "share_of_its_oxygens_on_Hf": 0.38}}, "Si_O_Si_bridges": 43, "oxygens_on_one_Si": 10, "O_O_bonds": 0}, "HSE06_on_that_structure": {"vacuum_step_hafnia_less_silica_eV": -1.375, "slab_gap_eV": 3.509}, "structure_from_the_learned_potentials": {"cell_angstrom": [10.5, 10.5, 29.0], "elements": "O O Si O Si O Si O O O O Si O Si O O Si O O O O O O Si O O O O Si O O O Si Si Si O O Si O O Si O Si O O Si Si O O Si O Si Si O Si Si O O O O O O O O O O O Si O O Si Si O O Hf Hf O O O Hf Hf O O O O Hf Hf O Hf O Hf Hf O O O O O O O Hf Hf O O O O O O O O O Hf Hf O O O Hf Hf O O Hf O Hf O O O O Hf O Hf Hf O Hf Hf O O O O O Hf O Hf O O O O O Ti Ti O O Ti O Ti Ti O O O O V O O O Ti O O O O O V", "tags": "0000110011101101010100000011000010000101101100111010111101000110010010101112212211121221222121112122111121111221121212222122211122211222121212211111111111111111111111111", "positions_angstrom": [[2.664, 7.051, 7.4], [5.564, 3.476, 7.871], [6.219, 0.589, 6.901], [2.446, 10.055, 8.811], [1.282, 7.169, 11.493], [0.045, 10.402, 9.593], [6.163, 3.412, 6.371], [1.375, 8.033, 5.367], [3.02, 1.594, 11.243], [6.44, 6.57, 9.896], [9.419, 9.533, 11.656], [8.824, 4.387, 7.189], [1.976, 5.712, 11.42], [4.511, 2.34, 11.291], [7.292, 1.156, 8.013], [10.238, 7.065, 12.095], [5.41, 6.345, 5.877], [3.926, 7.118, 9.737], [6.736, 7.254, 5.568], [0.298, 1.271, 11.785], [0.376, 8.959, 7.619], [8.032, 5.595, 7.869], [9.531, 3.603, 8.429], [0.558, 3.048, 8.451], [3.46, 4.846, 8.45], [6.916, 9.828, 6.167], [4.548, 3.078, 12.715], [6.919, 9.87, 10.304], [0.179, 8.973, 6.02], [4.008, 6.889, 5.183], [3.392, 2.081, 8.472], [5.607, 4.732, 5.554], [1.526, 2.274, 11.404], [7.649, 8.38, 6.359], [3.836, 6.4, 8.327], [9.908, 4.815, 6.048], [5.872, 1.86, 5.904], [9.77, 0.392, 10.882], [5.21, 6.528, 7.476], [1.209, 8.046, 10.097], [7.908, 2.754, 15.886], [7.77, 8.082, 7.969], [5.135, 6.964, 10.812], [8.881, 7.246, 10.026], [9.162, 8.438, 5.721], [3.307, 0.58, 7.849], [7.742, 6.812, 8.951], [8.598, 9.89, 16.371], [9.137, 3.301, 14.954], [0.934, 4.253, 5.943], [4.351, 3.638, 10.327], [4.21, 3.451, 8.735], [7.086, 0.905, 9.73], [2.436, 0.058, 19.928], [1.05, 9.278, 9.043], [6.492, 9.242, 11.771], [0.987, 2.714, 5.321], [5.774, 1.598, 10.501], [1.383, 4.032, 7.472], [1.86, 5.415, 5.31], [4.829, 0.07, 7.597], [1.114, 2.975, 9.979], [8.503, 1.332, 10.435], [2.594, 0.757, 6.394], [7.766, 3.491, 6.389], [6.837, 2.01, 14.865], [0.278, 0.039, 5.514], [2.464, 6.873, 5.78], [5.143, 8.428, 11.509], [0.528, 1.597, 7.703], [9.027, 7.949, 11.491], [1.073, 1.298, 6.173], [8.039, 1.795, 17.207], [1.176, 2.853, 15.783], [9.02, 5.013, 19.735], [2.52, 8.695, 23.396], [1.05, 8.698, 22.002], [2.717, 3.246, 19.262], [9.02, 8.706, 21.795], [2.522, 1.693, 23.395], [9.048, 8.84, 19.682], [10.299, 10.493, 20.187], [0.384, 1.617, 18.326], [1.374, 10.447, 23.817], [4.174, 1.041, 14.716], [2.521, 5.191, 23.393], [10.438, 3.445, 22.28], [2.339, 6.972, 19.535], [7.774, 5.197, 23.38], [3.819, 6.944, 23.766], [5.184, 6.946, 22.29], [6.254, 3.477, 18.401], [3.818, 10.444, 23.771], [9.966, 5.088, 17.999], [0.869, 10.354, 16.527], [4.981, 5.1, 18.32], [9.021, 1.696, 21.798], [7.561, 8.065, 12.205], [1.053, 5.194, 21.997], [5.182, 10.446, 22.293], [3.438, 5.223, 19.598], [2.138, 5.115, 17.827], [4.937, 10.357, 20.231], [7.438, 8.47, 18.534], [3.766, 8.7, 21.81], [2.954, 5.779, 14.302], [7.471, 5.782, 18.612], [5.065, 3.338, 20.164], [7.974, 0.229, 19.398], [6.296, 8.697, 21.997], [5.185, 3.445, 22.29], [0.706, 6.772, 17.956], [10.275, 3.484, 20.235], [6.298, 1.694, 22.003], [9.874, 6.907, 20.06], [10.439, 6.946, 22.279], [3.762, 10.077, 16.561], [9.071, 6.949, 23.748], [6.628, 10.444, 23.815], [7.773, 8.697, 23.382], [9.024, 5.198, 21.795], [5.862, 7.074, 18.0], [1.374, 3.446, 23.817], [9.069, 10.448, 23.758], [3.77, 1.692, 21.809], [3.007, 1.235, 17.615], [3.948, 1.567, 19.639], [2.591, 9.134, 17.902], [7.776, 1.695, 23.386], [10.436, 10.448, 22.283], [3.818, 3.441, 23.766], [6.991, 10.361, 17.708], [9.322, 1.784, 19.556], [6.298, 5.197, 21.996], [6.629, 3.449, 23.811], [1.376, 6.943, 23.811], [4.914, 7.089, 20.001], [9.069, 3.447, 23.751], [3.637, 8.768, 19.658], [3.77, 5.192, 21.81], [3.334, 4.82, 12.608], [1.052, 1.697, 22.001], [6.63, 6.948, 23.81], [0.147, 8.782, 18.485], [4.255, 6.903, 16.712], [6.921, 6.823, 16.326], [3.151, 5.651, 16.204], [1.164, 10.436, 18.569], [5.565, 1.582, 18.205], [4.826, 5.889, 11.949], [8.331, 5.901, 16.847], [10.153, 0.892, 14.449], [2.279, 3.046, 17.357], [0.259, 2.589, 14.346], [1.611, 6.855, 16.13], [7.833, 3.292, 19.56], [6.208, 10.362, 12.942], [5.868, 10.164, 15.836], [5.749, 0.703, 14.464], [7.253, 4.088, 16.564], [0.176, 8.649, 14.612], [9.555, 7.151, 16.757], [1.876, 7.866, 14.477], [3.032, 9.064, 15.045], [5.081, 9.15, 17.946], [1.51, 3.218, 12.775], [3.581, 3.733, 16.383], [2.072, 7.971, 12.668], [10.099, 9.994, 15.541]]}, "structure_after_r2SCAN": {"cell_angstrom": [10.5, 10.5, 29.0], "elements": "O O Si O Si O Si O O O O Si O Si O O Si O O O O O O Si O O O O Si O O O Si Si Si O O Si O O Si O Si O O Si Si O O Si O Si Si O Si Si O O O O O O O O O O O Si O O Si Si O O Hf Hf O O O Hf Hf O O O O Hf Hf O Hf O Hf Hf O O O O O O O Hf Hf O O O O O O O O O Hf Hf O O O Hf Hf O O Hf O Hf O O O O Hf O Hf Hf O Hf Hf O O O O O Hf O Hf O O O O O Ti Ti O O Ti O Ti Ti O O O O V O O O Ti O O O O O V", "tags": "0000110011101101010100000011000010000101101100111010111101000110010010101112212211121221222121112122111121111221121212222122211122211222121212211111111111111111111111111", "positions_angstrom": [[2.664, 7.051, 7.4], [5.564, 3.476, 7.871], [6.219, 0.589, 6.901], [2.446, 10.055, 8.811], [1.499, 7.085, 11.411], [0.061, 10.33, 9.587], [6.163, 3.412, 6.371], [1.375, 8.033, 5.367], [3.122, 1.444, 11.132], [6.555, 6.594, 9.866], [9.54, 9.495, 11.693], [8.824, 4.387, 7.189], [2.124, 5.596, 11.31], [4.604, 2.195, 11.23], [7.292, 1.156, 8.013], [10.469, 7.048, 12.055], [5.41, 6.345, 5.877], [4.01, 7.138, 9.724], [6.736, 7.254, 5.568], [0.41, 1.242, 11.727], [0.376, 8.959, 7.619], [8.032, 5.595, 7.869], [9.531, 3.603, 8.429], [0.558, 3.048, 8.451], [3.46, 4.846, 8.45], [6.916, 9.828, 6.167], [4.708, 2.913, 12.651], [7.071, 9.775, 10.194], [0.179, 8.973, 6.02], [4.008, 6.889, 5.183], [3.392, 2.081, 8.472], [5.607, 4.732, 5.554], [1.66, 2.18, 11.294], [7.649, 8.38, 6.359], [3.836, 6.4, 8.327], [9.908, 4.815, 6.048], [5.872, 1.86, 5.904], [9.841, 0.353, 10.888], [5.21, 6.528, 7.476], [1.319, 7.979, 10.029], [8.565, 2.684, 15.606], [7.77, 8.082, 7.969], [5.254, 6.974, 10.758], [9.051, 7.223, 9.964], [9.162, 8.438, 5.721], [3.307, 0.58, 7.849], [7.849, 6.822, 8.942], [9.514, 9.753, 16.326], [9.829, 3.266, 14.757], [0.934, 4.253, 5.943], [4.366, 3.559, 10.336], [4.21, 3.451, 8.735], [7.181, 0.835, 9.692], [3.382, -0.106, 19.722], [1.085, 9.233, 9.028], [6.724, 9.142, 11.676], [0.987, 2.714, 5.321], [5.849, 1.499, 10.423], [1.383, 4.032, 7.472], [1.86, 5.415, 5.31], [4.829, 0.07, 7.597], [1.184, 2.95, 9.94], [8.572, 1.285, 10.434], [2.594, 0.757, 6.394], [7.766, 3.491, 6.389], [7.478, 2.038, 14.54], [0.278, 0.039, 5.514], [2.464, 6.873, 5.78], [5.314, 8.407, 11.512], [0.528, 1.597, 7.703], [9.232, 7.892, 11.45], [1.073, 1.298, 6.173], [8.729, 1.674, 16.861], [1.908, 2.831, 15.654], [9.931, 4.876, 19.476], [3.504, 8.562, 23.141], [2.034, 8.565, 21.747], [3.648, 3.103, 19.049], [10.004, 8.573, 21.54], [3.506, 1.56, 23.14], [9.962, 8.73, 19.423], [11.255, 10.365, 19.944], [1.323, 1.512, 18.099], [2.358, 10.313, 23.561], [4.809, 0.931, 14.689], [3.505, 5.058, 23.138], [11.422, 3.311, 22.025], [3.292, 6.834, 19.34], [8.758, 5.063, 23.125], [4.803, 6.81, 23.511], [6.168, 6.812, 22.035], [7.168, 3.31, 18.164], [4.802, 10.311, 23.516], [10.877, 4.921, 17.754], [1.85, 10.237, 16.316], [5.895, 4.945, 18.073], [10.005, 1.562, 21.543], [7.745, 7.936, 12.122], [2.037, 5.06, 21.742], [6.166, 10.312, 22.038], [4.394, 5.072, 19.373], [3.028, 4.986, 17.653], [5.918, 10.214, 19.957], [8.298, 8.341, 18.376], [4.75, 8.566, 21.555], [3.447, 5.676, 14.121], [8.386, 5.649, 18.369], [6.008, 3.205, 19.925], [8.933, 0.126, 19.131], [7.28, 8.563, 21.742], [6.169, 3.311, 22.034], [1.616, 6.634, 17.828], [11.228, 3.372, 19.988], [7.282, 1.56, 21.748], [10.82, 6.772, 19.783], [11.423, 6.812, 22.024], [4.57, 9.884, 16.31], [10.055, 6.815, 23.493], [7.612, 10.31, 23.56], [8.757, 8.563, 23.126], [10.008, 5.064, 21.54], [6.783, 6.906, 17.719], [2.358, 3.312, 23.562], [10.053, 10.315, 23.503], [4.754, 1.559, 21.554], [3.867, 1.069, 17.432], [4.857, 1.416, 19.405], [3.497, 8.964, 17.707], [8.76, 1.561, 23.131], [11.42, 10.315, 22.028], [4.802, 3.308, 23.51], [7.817, 10.233, 17.537], [10.292, 1.66, 19.368], [7.282, 5.063, 21.74], [7.613, 3.316, 23.556], [2.36, 6.809, 23.556], [5.868, 6.934, 19.754], [10.053, 3.314, 23.496], [4.6, 8.611, 19.422], [4.754, 5.058, 21.554], [3.572, 4.692, 12.413], [2.036, 1.563, 21.746], [7.614, 6.814, 23.554], [1.07, 8.672, 18.248], [5.171, 6.676, 16.4], [7.876, 6.734, 16.079], [3.963, 5.495, 15.997], [2.108, 10.309, 18.346], [6.43, 1.434, 17.988], [5.024, 5.809, 11.808], [9.269, 5.772, 16.598], [10.884, 0.763, 14.372], [3.102, 2.884, 17.175], [0.913, 2.484, 14.28], [2.496, 6.804, 16.032], [8.791, 3.137, 19.27], [6.634, 10.342, 12.776], [6.714, 10.129, 15.594], [6.386, 0.694, 14.302], [7.972, 4.01, 16.331], [0.941, 8.501, 14.524], [10.456, 7.034, 16.614], [2.643, 7.688, 14.307], [3.91, 8.826, 14.776], [5.962, 8.962, 17.651], [1.817, 3.142, 12.63], [4.366, 3.584, 16.145], [2.466, 7.828, 12.48], [10.973, 9.864, 15.449]]}, "run_times": ["melt and quench of 2 cells with the learned potential PET-MAD, 64 runs (169 atoms): 1,965 to 6,290 s each on 4 vCPUs (AMD EPYC, Intel Xeon).", "r²SCAN relaxation, 128 runs (169 atoms): 113 to 1,026 s each on 16 vCPUs (AMD EPYC, Intel Xeon).", "HSE06 single point, 4 runs (169 atoms): 698 to 1,092 s each on 16 vCPUs (AMD EPYC, Intel Xeon)."]}